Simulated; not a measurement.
{"formula": "Zn3GaB6PO12", "space_group": "R3m", "property": "lattice thermal conductivity", "of": {"temperature_K": 300}, "method": {"name": "the phonons' Boltzmann equation with three-phonon, four-phonon and isotope scattering, and wave-like tunnelling between branches, on forces from r²SCAN", "program": "The DFT code, phono3py 4.13 and FourPhonon 1.3, with our own scripts for the force constants", "known_error": "Our test against measurement left out runs that failed such a check."}, "notes": ["The crystal is taken as perfectly ordered, and any mixing of its elements on one kind of site, as in a solid solution, would usually lower the conductivity, and greatly if their masses differ widely.", "Wavevectors q are in the reciprocal axes of the conventional cell. After ≡ comes the shortest equivalent one.", "The remaining notes are on the crystal's structure and ground state.", "The gap in r²SCAN is typically 20 to 30% too narrow, by our tests."], "caution": "Some of these results are doubtful; see the notes after them.", "values": {"conductivity_W_per_m_K": null}, "structure": {"cell": {"a": 10.799, "c": 6.58}, "sites": [["Zn", "9b", 0.1115, 0.8885, 0], ["Ga", "3a", 0, 0, 0.4594], ["B", "18c", 0.0835, 0.4147, 0.2781], ["P", "3a", 0, 0, 0.1196], ["O", "9b", 0.0917, 0.9083, 0.5885], ["O", "9b", 0.1906, 0.8094, 0.1999], ["O", "18c", 0.0501, 0.3821, 0.494]], "relaxed_in": "r²SCAN", "starting_structure": "a calculated one from the Materials Project"}, "ground_state": {"method": "r²SCAN", "program": "dft", "energy_above_hull_meV_per_atom": 0, "magnetic_order": "none"}, "notes_on_the_results": {"notes": ["The conductivity isn't settled, since the mesh of phonons is too coarse for it.", "The solution itself came to 23.5 W/(m K), as a mean over directions. That and the figures below may be far off, and count as no values. The force constants were fitted to the forces in 62 randomly displaced supercells, with Born charges found by perturbation theory with r²SCAN.", "By direction, the solution came to 22.5 W/(m K) in the plane of a and b, and 25.5 along c.", "The heat capacity is 2.45 MJ/(m³ K). In displacements as large as classical thermal motion's, the cubic forces are 11% of the harmonic ones. The strongest bonds set that figure, which says little of a loosely held atom. Over all the modes, most of which carry little heat, the phonons' widths are on average 0.9% of their frequencies. Four-phonon collisions make 4% of the scattering of those that carry the heat.", "Half of the heat is carried by phonons below 65 cm⁻¹, and nine tenths below 142, in a spectrum that reaches 1167. Half is carried by free paths of over 270 nm, in modes that hold 0.40% of the heat capacity. Half is carried by phonons that are faster than 4.3 km/s, and half by those that live longer than 60 ps. These medians follow whichever modes still carry the heat, so more scattering can raise them.", "By frequency, in steps of 50 cm⁻¹ from zero, the shares of the heat are 12, 61, 18, 1, 2, 1 and 1%, with 5% above 350. By branch, counted from the lowest at each wavevector, the first 6 carry 41, 30, 18, 0, 0 and 0%, and the other 63 together 10%.", "These are the 8 modes with the largest shares of the heat on this mesh of 189 wavevectors, each with its number of equivalent wavevectors, its frequency, speed and lifetime, and their joint share: branch 1 at q = (1/3, 0, 0), ×6, 55 cm⁻¹, 4.4 km/s, 160 ps, 16.1%; branch 2 at q = (1/3, 0, 0), ×6, 56 cm⁻¹, 4.3 km/s, 73 ps, 7.4%; branch 3 at q = (1/3, 0, 0), ×6, 102 cm⁻¹, 7.5 km/s, 21 ps, 6.2%; branch 1 at q = (0, 0, 1/7), ×2, 34 cm⁻¹, 4.6 km/s, 280 ps, 5.9%; branch 2 at q = (0, 0, 1/7), ×2, 34 cm⁻¹, 4.6 km/s, 280 ps, 5.9%; branch 1 at q = (1/3, 0, 1/7), ×6, 62 cm⁻¹, 4.1 km/s, 78 ps, 5.5%; branch 2 at q = (1/3, 0, 1/7), ×6, 64 cm⁻¹, 4.1 km/s, 66 ps, 4.8%; branch 3 at q = (0, 0, 1/7), ×2, 65 cm⁻¹, 8.6 km/s, 62 ps, 4.6%. The modes nearest Γ also stand for the longer waves that the mesh misses, so their shares, and those of the lowest frequencies, depend on the mesh.", "It would be 4% higher without four-phonon scattering, 3% higher with one isotope of each element, and 1% lower by relaxation times, which treat every collision as resisting the flow. Tunnelling between modes gives 2% of it, or 0.53 W/(m K), which is left out of the shares of the heat above. Our own correction for the longest sound waves, which phono3py's mesh samples poorly, gives 24% of the conductivity. In grains of 100 nm, whose walls scatter every phonon, it is 7.80 W/(m K), or 33% as much. That includes 0.51 W/(m K) of tunnelling, which was calculated again with the walls' scattering added to the modes' widths. Of the heat in those grains, tunnelling aside, half is carried below 101 cm⁻¹ and nine tenths below 498, and the lowest three branches carry 69%. With tunnelling, the conductivity within such a grain is 7.57 W/(m K) along a, 7.57 along b and 8.27 along c.", "By the fitted force constants, the lowest optical mode at Γ is 138 cm⁻¹, moving the atoms mostly perpendicular to c, with 87% of its kinetic energy on Zn and 10% on O; and the lowest mode of the waves that double the cell, at q = (0, 1/2, 1) ≡ (1/2, 1/2, 0), is 104 cm⁻¹, moving the atoms mostly perpendicular to c, with 62% of its kinetic energy on Zn, 16% on P and 16% on O. A mode can be low because its atoms are heavy, so these shares needn't show which atom is held most loosely.", "A separate calculation of its harmonic spectrum, by frozen waves, found no imaginary mode at its own wavevectors."]}, "run_times": {"this_property": ["Drawing of randomly displaced supercells: 2 s on 4 vCPUs (Intel Xeon).", "r²SCAN single point, 52 runs: from 6 s (92 atoms, 4 k-points) to 21 s (115 atoms, 9 k-points) on 16 vCPUs, summing to 11 min.", "r²SCAN single point, 14 runs: from 13 s (92 atoms, 2 k-points) to 21 s (69 atoms, 4 k-points) on 4 vCPUs (AMD EPYC), summing to 4.0 min.", "r²SCAN DFPT permittivity and Born charges with their ground state (23 atoms, 54 k-points, further k-points of its own for the field's response): 13 s on 16 vCPUs (AMD EPYC).", "phono3py and FourPhonon, phonon Boltzmann transport with three-phonon scattering and randomly sampled four-phonon processes, after a fit of force constants to given forces (23 atoms, 189 three-phonon q-points): 4.3 min on 16 vCPUs (Intel Xeon).", "Together these used 4.4 vCPU-hours."]}}